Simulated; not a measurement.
{"formula": "YbMn2Sb2", "space_group": "P-3m1", "property": "band gap", "method": {"name": "HSE06, without phonons or spin–orbit coupling", "program": "dft", "known_error": "We have no test on such magnets, and in our tests on 44 magnetic insulators of 3d metals HSE06 missed the measured gap by 0.7 eV on average."}, "notes": ["HSE06 can hold up moments and open a false gap in a compound that is really a metal, as many with one d electron or a mixed valence are.", "HSE06 with spin–orbit coupling isn't set up here for magnets.", "Spin–orbit coupling, which is left out, may change this gap.", "The remaining notes are on the crystal's structure and ground state.", "r²SCAN binds trivalent Yb too weakly, by about 0.6 eV for each Yb atom beyond its usual error, and divalent YbCl₂ by 0.4, in our tests against measurement.", "r²SCAN+rVV10 can give a metal moments that are too large, or that the real one lacks, and can choose the wrong order.", "r²SCAN's large moments on Mn made several metals' volumes over 5% too large in our tests."], "caution": "The crystal's structure or ground state is in some doubt; see the notes after the results.", "values": {"band_gap_eV": 0.61, "gap_type": "indirect", "valence_top_at": "Γ", "conduction_bottom_at": "M", "least_direct_gap_eV": 1.65, "least_direct_gap_at": "M", "band_gap_with_spin_orbit_eV": null}, "measured": ["Measured: band gap 0.4 eV (single crystal, thermal activation of resistance)."], "structure": {"cell": {"a": 4.474, "c": 7.237}, "sites": [["Yb", "1a", 0, 0, 0], ["Mn", "2d", "1/3", "2/3", 0.3778], ["Sb", "2d", "1/3", "2/3", 0.7521]], "relaxed_in": "r²SCAN+rVV10", "starting_structure": "a measured one from the Crystallography Open Database"}, "ground_state": {"method": "r²SCAN+rVV10", "program": "dft", "energy_above_hull_meV_per_atom": 0, "band_gap_eV": 0.0, "band_gap_with_spin_orbit_eV": 0.0, "magnetic_order": "antiferromagnetic"}, "notes_on_the_results": {"notes": ["The structure was relaxed as a metal's, since r²SCAN+rVV10 leaves it no gap.", "The remaining notes are on the crystal's structure and ground state.", "r²SCAN puts ytterbium's filled 4f states too high, which often closes a gap. In that functional the crystal's electrons nearly fill whole bands, so the real one may well be a semiconductor.", "Spin–orbit coupling takes the ground state's density of states at the Fermi level from 0.15 to 1.45 per eV per atom. So large a change may come from a sharp peak, and is then unreliable."]}, "run_times": {"this_property": ["HSE06 single point with band energies (5 atoms, 144 k-points, bands at 2 k-points, spin-polarised): 2.4 min on 16 vCPUs (AMD EPYC).", "HSE06 single point (5 atoms, 144 k-points, spin-polarised): 69 s on 16 vCPUs (AMD EPYC).", "Together these used 57 vCPU-minutes."]}}